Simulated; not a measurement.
{"formula": "Ti(CO3)2", "space_group": "P2_1/c", "property": "Seebeck coefficient against doping and temperature", "of": {"carriers": "electrons"}, "method": {"name": "Boltzmann equation at a constant relaxation time, on r²SCAN's bands with spin–orbit coupling", "program": "The DFT code and BoltzTraP2 26.3.1", "known_error": "In our only tests with gaps over 1 eV in r²SCAN, on three oxides and TiCoSb, whose gaps reach 2.2 eV, it fell short of all 14 measured coefficients, typically by a third. Our checks add no k-points between the lines that a note describes, so a value can occasionally be off by several times what they show, above all where many bands cross near an edge, as in a supercell."}, "notes": ["Each mass is that of one parabolic band with as many electrons and the same conductivity or Seebeck coefficient.", "The values without an axis are for grains of all orientations side by side. In so low a symmetry the axes are the conductivity's principal ones, which are found anew at each doping and temperature.", "While one sign of carrier conducts, the coefficient depends on how the relaxation time changes with energy, and not on its length. The second set of values has scattering in proportion to the density of states, which in doped crystals missed measurements by more, nearly always falling short, and sometimes had the wrong sign.", "The highest power factor is sought among the dopings of 10¹⁷ to 10²¹ per cm³ that give the coefficient the carriers' own sign, and leave the Fermi level within 0.5 eV of the gap.", "Doping only moves the Fermi level in the static crystal's bands, which is crude at 10²¹ per cm³. Phonon drag and polarons are left out, and whether the crystal can be so doped or so heated isn't calculated.", "The remaining notes are on the crystal's structure and ground state.", "The gap in r²SCAN is typically 20 to 30% too narrow, by our tests."], "structure": {"cell": {"a": 4.716, "b": 8.043, "c": 6.383, "beta": 120.23}, "sites": [["Ti", "2a", 0, 0, 0], ["C", "4e", 0.3687, 0.1926, 0.7989], ["O", "4e", 0.2077, 0.0734, 0.8235], ["O", "4e", 0.2385, 0.1622, 0.2451], ["O", "4e", 0.3503, 0.6704, 0.6759]], "relaxed_in": "r²SCAN", "starting_structure": "a calculated one from the Open Quantum Materials Database"}, "values": {"net_doping_per_cm3": [1e+18, 1e+19, 1e+20, 1e+21], "seebeck_coefficient_microvolt_per_K": {"300 K": [-495, -299, -126, -36], "600 K": [-590, -393, -205, -76], "900 K": [-653, -455, -263, -110]}, "seebeck_coefficient_with_scattering_by_density_of_states_microvolt_per_K": {"300 K": [-444, -250, -83, 6], "600 K": [-530, -333, -146, -5], "900 K": [-582, -384, -192, -28]}, "seebeck_coefficient_by_axis_microvolt_per_K": {"best conducting": {"300 K": [-494, -298, -128, -40], "600 K": [-593, -396, -208, -79], "900 K": [-656, -458, -266, -110]}, "second": {"300 K": [-496, -301, -125, -33], "600 K": [-589, -392, -204, -77], "900 K": [-653, -456, -264, -116]}, "third": {"300 K": [-494, -298, -125, -33], "600 K": [-587, -390, -202, -67], "900 K": [-646, -449, -256, -99]}}, "conductivity_over_relaxation_time_1e18_per_ohm_m_s": {"300 K": [0.027, 0.27, 2.6, 18], "600 K": [0.024, 0.24, 2.3, 17], "900 K": [0.021, 0.2, 2.0, 15]}, "conductivity_over_relaxation_time_by_axis_1e18_per_ohm_m_s": {"best conducting": {"300 K": [0.033, 0.32, 3.1, 23], "600 K": [0.029, 0.29, 2.8, 21], "900 K": [0.025, 0.25, 2.4, 18]}, "second": {"300 K": [0.032, 0.32, 3.0, 20], "600 K": [0.029, 0.28, 2.7, 19], "900 K": [0.024, 0.24, 2.3, 17]}, "third": {"300 K": [0.017, 0.17, 1.6, 10], "600 K": [0.015, 0.15, 1.4, 9.5], "900 K": [0.012, 0.12, 1.2, 8.2]}}, "fermi_level_above_the_conduction_band_bottom_eV": {"300 K": [-0.08, -0.02, 0.06, 0.28], "600 K": [-0.23, -0.11, 0.03, 0.26], "900 K": [-0.4, -0.22, -0.03, 0.23]}, "conductivity_mass_in_electron_masses": {"300 K": [1.0, 1.0, 1.1, 1.6], "600 K": [1.2, 1.2, 1.2, 1.7], "900 K": [1.4, 1.4, 1.4, 1.9]}, "seebeck_mass_in_electron_masses": {"300 K": [1.0, 1.0, 1.0, 1.2], "600 K": [1.1, 1.1, 1.1, 1.3], "900 K": [1.1, 1.1, 1.2, 1.4]}, "highest_power_factor_over_relaxation_time_1e10_W_per_m_K2_s": {"300 K": 4.1, "600 K": 11, "900 K": 19}, "doping_at_that_power_factor_per_cm3": {"300 K": 9e+19, "600 K": 3e+20, "900 K": 5e+20}, "seebeck_coefficient_at_that_power_factor_microvolt_per_K": {"300 K": -133, "600 K": -139, "900 K": -143}, "gap_of_these_bands_eV": 2.32}, "ground_state": {"method": "r²SCAN", "program": "dft", "energy_above_hull_meV_per_atom": 47, "magnetic_order": "none"}, "notes_on_the_results": {"notes": ["The bands have a gap of 2.32 eV, against a gap of 2.32 eV without spin–orbit coupling.", "Within 0.3 eV of their bottom, the conduction bands have minima at Γ (one valley).", "The sums count the calculated bands' states within 1.2 eV of the band edges, with BoltzTraP2's limit on the Fermi function's argument (fd._FD_XMAX) set to 60. For the second set, our script finds the mean squared velocity at each energy in bins of 0.005 meV, on up to eight randomly shifted k-meshes.", "BoltzTraP2 interpolated the bands from 574 k-points that symmetry leaves distinct, and misses further points near the edges by about 1 meV. The crystal's lattice planes lie up to 8.0 Å apart, so each k-point near a band edge was put on a line of 12 across the zone, at right angles to those planes. As a check, the sums were repeated with lines of half as many, and with a Fourier series that is smoother from one line to the next, each time with other random shifts. That changes the given tables of Seebeck coefficients and conductivities by 5% or less, with a coefficient's size taken as at least 86 μV/K and at most 500."]}, "run_times": {"this_property": ["r²SCAN+SOC single point with band energies, 2 runs (18 atoms, 40 k-points): 11 s (bands at 62 k-points) and 25 s (bands at 125 k-points) on 16 vCPUs (AMD EPYC).", "r²SCAN+SOC single point with band energies, 2 runs (18 atoms, 40 k-points): 35 s (bands at 213 k-points) and 37 s (bands at 212 k-points) on 16 vCPUs (Intel Xeon).", "BoltzTraP2, band interpolation and Boltzmann transport, 3 runs (18 atoms, 14 bands): from 22 s to 27 s (both of those: 574 irreducible k-points) on 4 vCPUs (Intel Xeon), summing to 72 s.", "BoltzTraP2, band interpolation and search for valleys (18 atoms, 14 bands, 155 irreducible k-points): 3 s on 4 vCPUs (AMD EPYC).", "Together these used 34 vCPU-minutes."]}}